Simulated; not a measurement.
{"formula": "La2Ir4Ga3Ge", "space_group": "P-4m2", "property": "Bader charges", "method": {"name": "r²SCAN, with Bader's analysis of the density", "program": "our DFT code", "known_error": "In our tests on over 100 crystals, our DFT code's and VASP's mean charges of an element differed by 0.01 e in the median, and by about 0.3 e at most, in perchlorates, where our DFT code's match a calculation with all the electrons."}, "notes": ["Sites are numbered by element in the order of the structure's list, and are given only where an element's atoms differ by 0.05 e or more.", "A Bader charge is not an oxidation state: in a salt it's usually smaller, and in an alloy it also counts how the atoms share the space.", "Our own script averages the atoms' charges, and gives any maximum of the density on a bond between two like atoms of a non-metal or metalloid to those atoms.", "Electrons between the atoms, as in an electride, count as an atom's unless the density has a maximum there.", "The values leave out spin–orbit coupling."], "structure": {"cell": {"a": 4.348, "c": 10.003}, "sites": [["La", "2g", 0, 0.5, 0.2414], ["Ir", "1a", 0, 0, 0], ["Ir", "1b", 0.5, 0.5, 0], ["Ir", "2g", 0, 0.5, 0.6249], ["Ga", "1c", 0.5, 0.5, 0.5], ["Ga", "2g", 0, 0.5, 0.8751], ["Ge", "1d", 0, 0, 0.5]], "relaxed_in": "r²SCAN", "starting_structure": "a calculated one from the Alexandria database"}, "values": {"mean_charges_e": {"La": 1.67, "Ir": -1.23, "Ga": 0.45, "Ge": 0.26}, "charges_of_unlike_sites_e": {"Ir1": -1.05, "Ir2": -1.05, "Ir3": -1.42, "Ga1": 0.49, "Ga2": 0.43}, "mean_basin_volumes_Å3": {"La": 20.5, "Ir": 23.3, "Ga": 13.2, "Ge": 15.5}}, "ground_state": {"method": "r²SCAN", "program": "our DFT code", "energy_above_hull_meV_per_atom": 27, "magnetic_order": "none"}, "run_times": {"this_property": ["Our DFT code, r²SCAN single point with Bader charges (10 atoms, 486 k-points): 52 s on 4 vCPUs (AMD EPYC)."]}}